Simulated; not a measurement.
{"formula": "Cu3TiTe4", "space_group": "P-43m", "property": "optical response and colour of a metal", "method": {"name": "r²SCAN+rVV10", "program": "dft", "known_error": "In our tests on 21 metals, its reflectance near 633 nm missed the measured one by 4 percentage points in the median, but by 19 to 28 in copper, TiN and AuAl₂, and in an earlier test by 38 in VN."}, "notes": ["The spectrum is that of independent particles, without local fields or spin–orbit coupling. The free electrons' damping isn't calculated, but taken as 0.1 eV. The transitions between bands are smeared by 0.1 eV, and their lifetimes, which would smooth peaks and dips, are left out.", "A reflectance is a flat surface's at normal incidence, and the colour is that of its mirror reflection in daylight. They and ε are means over polarisations. The film is free-standing and has that mean ε, and the sunlight is AM1.5G. The sphere is far smaller than the wavelength, and a value for a range is a mean over photon energy. The dip is the lowest clear local minimum from 390 to 750 nm, and its place is only rough.", "r²SCAN+rVV10 puts the filled d bands of Cu too high, so any transitions from them begin too low, in a true metal by some tenths of an eV.", "The lowest plasmon is taken as the first energy at which ε₁ rises through zero with an ε₂ under 2, or under 5 if that zero is sharp. The strongest peak of energy loss can lie far higher."], "structure": {"cell": {"a": 5.859}, "sites": [["Cu", "3c", 0, 0.5, 0.5], ["Ti", "1b", 0.5, 0.5, 0.5], ["Te", "4e", 0.2394, 0.2394, 0.2394]], "relaxed_in": "r²SCAN+rVV10", "starting_structure": "a calculated one, made by putting other elements into a structure from the Materials Project or the Crystallography Open Database and relaxing it with the learned potential PET-OMat"}, "values": {"unscreened_plasma_energy_of_free_electrons_eV": 2.42, "lowest_plasmon_eV": 3.75, "interband_onset_eV": null, "width_of_clear_window_above_plasmon_eV": 0.0, "reflectance_percent": {"450 nm": 33, "550 nm": 42, "633 nm": 39, "650 nm": 37}, "permittivity_at_633_nm": {"ε1": 17, "ε2": 7.4}, "dip_in_reflectance": {"wavelength_nm": 430, "reflectance_percent": 32}, "interband_ε2": {"0.5 eV": 8.9, "0.75 eV": 3.1, "1 eV": 4.0, "1.25 eV": 1.8, "1.5 eV": 1.6, "2 eV": 9.4, "3 eV": 8.9, "5 eV": 8.6}, "colour_CIELAB": {"L*": 70, "a*": -4, "b*": 9, "C*": 10}, "sunlight_absorbed_by_an_opaque_piece_percent": 66, "daylight_through_a_10_nm_film_percent": 33, "absorption_of_a_small_sphere_in_water_um2_per_um3": {"400 to 700 nm": 12, "700 to 1350 nm": 3.9}, "mean_interband_ε2_from_800_to_2500_nm": 3.2}, "ground_state": {"method": "r²SCAN+rVV10", "program": "dft", "energy_above_hull_meV_per_atom": 10, "magnetic_order": "none"}, "notes_on_the_results": {"notes": ["The mean ε₁ first rises through zero at 0.81 eV, but with an ε₂ of 4.4 that is too damped to count as a plasmon. With such a loss a zero counts only if its width is under a fifth of its energy, and this one's width is 0.28 eV, which depends on the assumed damping. The lowest zero that is sharp, or has little loss, is the plasmon at 3.75 eV.", "Up to 8 eV, the mean ε₂ of the transitions between bands has local peaks of 14 at 2.2 eV, 11 at 3.2 eV and 9.6 at 5.2 eV. It is already over 1 at 0.3 eV, the lowest energy that is looked at, so no onset is given. It is over 1 at the plasmon, so no clear window, in which it would stay under 1, opens there.", "Between 0.5 and 5 eV, a small sphere of it in water absorbs with its most prominent peak at 3.72 eV, where its cross-section for each volume is 57 μm² per μm³ and ε is −0.45 + 5.1i. The sphere's plasmon needs ε₁ near −3.5 and a small ε₂."]}, "run_times": {"this_property": ["r²SCAN+rVV10 single point with independent-particle optics (8 atoms, 500 k-points, 61 empty bands, k·p interpolation between the k-points): 8.4 min on 4 vCPUs (AMD EPYC)."]}}